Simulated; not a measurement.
{"material": "Ca₀.₅Pb₀.₅SnO₃/KNb₀.₂₅Sb₀.₇₅O₃ on PrScO₃(001)", "family": "junctions of perovskite oxides", "design": {"substrate": "PrScO3", "face": "001", "first": "Ca0.5Pb0.5SnO3", "second": "KNb0.25Sb0.75O3"}, "junction": "Ca₀.₅Pb₀.₅SnO₃/KNb₀.₂₅Sb₀.₇₅O₃ on PrScO₃(001)", "structure": "perovskite", "substrate": "PrScO₃", "face": "(001)", "method": {"program": "dft", "version": "0.2.0 for most permittivities and relaxations of superlattices", "settings": "PAW at 520 eV. Each layer is relaxed in r²SCAN as a strained bulk crystal. Its band edges are those of a dielectric-dependent hybrid, which is PBE0 with its share of exact exchange set once to the inverse of the layer's electronic permittivity in r²SCAN. r²SCAN adds the shifts from a finer k-mesh and from spin–orbit coupling. The potentials at the atoms of an r²SCAN superlattice line up the two layers, whose middles are held while the interfaces relax, and the barriers are the mean of its two interfaces'."}, "check_against_measurements": {"summary": "The barrier for holes was compared with five measured junctions (Schafranek et al., 2011; Treske et al., 2015; Baniecki et al., 2017; Kim et al., 2019; Hoffmann et al., 2026), which are too few for a verdict. Two of the five are photoemission values that their authors think 0.3 and 0.4 eV too small, and two more junctions were left out since laboratories disagree. Its mean error was 0.58 eV in a value, more than the measured values' mean size of 0.34 eV, and 0.43 eV in a change between two junctions, which beats predicting no change (0.73 eV) only through one of the five. Two barriers calculated as 1.1 eV were measured as 0.16 and 0.30 eV, and one calculated as −0.54 eV as 0.15 eV. HSE06, which hadn't been chosen beforehand, did better on the same five, with 0.37 eV in a value and 0.16 eV in a change. The barrier for electrons did worse than predicting no change, with a mean error of 1.2 eV on six junctions, whose values were derived from valence offsets and gaps, or from tunnelling fits that their authors call underestimates (Kim et al., 2017 and 2019; Cho et al., 2021). Alloys and the gaps are unchecked.", "properties": {"barrier for holes": {"bar": "missed, with too few cases, an error in a change of 0.43 eV, against a bar of 0.35 and 0.73 for predicting no change, and an error in a value of 0.58 eV, against a bar of 0.17", "least_change_taken_as_resolved": "0.75 eV"}}, "failed": {"barrier for electrons": "an error in a change of 0.83 eV, against a bar of 0.13 and 0.27 for predicting no change"}}, "warnings": "An alloy is one small ordered cell, the interfaces are undoped, and the atoms don't vibrate. Whether a layer could be grown, or would relax its strain, separate or take another structure, is untested. Each bulk layer keeps a centre of inversion, so a ferroelectric is calculated unpolarised. The superlattice's free planes can polarise. In five junctions with a titanate, barring their moves in the plane changed the r²SCAN line-up by up to 0.05 eV. Relaxed in the DFT code's r²SCAN, eleven alloys' lattice constants lay from 0.1% below to 0.8% above the interpolated ones, so an alloy's strains can be out by that much. Two B cations in equal amounts are in rock-salt order, whose gap may be far from a random alloy's. The layers share an AO plane at one interface and a BO₂ plane at the other, and the barriers are the mean of the two. Those planes leave no charge even where the cations' valences differ, so any electron gas is left out.", "definitions": "The barrier for electrons is the second layer's conduction edge less the first's, and that for holes is the first's valence edge less the second's. Of the four methods, the last is the result, and the only one that the check against measurements speaks of. The substrate only sets the lattice in the plane. Strain is positive under tension, against a lattice that in an alloy is interpolated linearly between calculated ones.", "barriers_from_the_first_layer_into_the_second_eV": {"r²SCAN": {"electrons": -1.454, "holes": 0.508}, "HSE06": {"electrons": -1.48, "holes": 0.84}, "dielectric-dependent hybrid": {"electrons": -1.444, "holes": 0.868}, "that hybrid with spin–orbit coupling": {"electrons": -1.425, "holes": 0.877}}, "calculated_alignment": "staggered (type II)", "layers": [{"material": "Ca₀.₅Pb₀.₅SnO₃", "is_an_ordered_model_of_an_alloy": true, "strains_along_the_cell_vectors_in_the_plane_percent": [0.56, 0.56], "principal_strains_in_the_plane_percent": [0.56, 0.56], "strain_along_the_growth_percent": -0.42, "mean_bonds_A": {"Sn–O": 2.07}, "mean_B_O_B_angles_degrees": {"in the plane": 153.5, "across the plane": 151.2}, "electronic_permittivity_r2scan": 4.73, "share_of_exact_exchange": 0.212, "orbitals_of_the_edges_r2scan": {"valence": {"O 2s": 0.005, "O 2p": 0.723, "Sn 5p": 0.007, "Pb 6s": 0.257, "Pb 6p": 0.005}, "conduction": {"O 2s": 0.14, "O 2p": 0.284, "Sn 5s": 0.498, "Ca 4s": 0.023, "Pb 6s": 0.05}}, "gap_eV": {"r²SCAN": 2.255, "HSE06": 2.91, "dielectric-dependent hybrid": 3.322, "that hybrid with spin–orbit coupling": 3.302}, "structure_before_relaxing_A": {"symbols": ["O", "O", "O", "O", "O", "O", "O", "O", "O", "O", "O", "O", "Sn", "Sn", "Sn", "Sn", "Ca", "Pb", "Ca", "Pb"], "cell": [[5.708, 0.0, 0.0], [0.0, 5.708, 0.0], [0.0, 0.0, 7.999969]], "positions": [[1.2843, 1.5697, -0.200001], [4.1383, 1.2843, 0.200001], [1.5697, 4.4237, -0.200001], [4.4237, 4.1383, 0.200001], [0.285397, 0.0, 1.999992], [2.568603, 2.854, 1.999992], [1.2843, 1.5697, 4.199986], [4.1383, 1.2843, 3.799983], [1.5697, 4.4237, 4.199986], [4.4237, 4.1383, 3.799983], [-0.285397, 0.0, 5.999977], [3.139397, 2.854, 5.999977], [0.0, 0.0, 0.0], [2.854, 2.854, 0.0], [0.0, 0.0, 3.999985], [2.854, 2.854, 3.999985], [2.854, 0.0, 1.999992], [0.0, 2.854, 1.999992], [2.854, 0.0, 5.999977], [0.0, 2.854, 5.999977]]}, "structure_after_relaxing_A": {"symbols": ["O", "O", "O", "O", "O", "O", "O", "O", "O", "O", "O", "O", "Sn", "Sn", "Sn", "Sn", "Ca", "Pb", "Ca", "Pb"], "cell": [[5.708, 0.0, 0.0], [0.0, 5.708, 0.0], [0.0, 0.0, 7.993407]], "positions": [[1.254408, 1.592603, 7.636687], [4.028933, 1.185288, 0.388613], [1.679067, 4.522712, 7.604793], [4.453592, 4.115397, 0.35672], [0.547818, 0.015286, 1.998352], [2.429658, 3.076027, 1.998352], [1.254408, 1.592603, 4.353423], [4.028933, 1.185288, 3.60809], [1.679067, 4.522712, 4.385317], [4.453592, 4.115397, 3.639984], [5.160182, -0.015286, 5.995055], [3.278342, 2.631973, 5.995055], [-0.0, 0.0, -0.0], [2.854, 2.854, -0.0], [-0.0, 0.0, 3.996703], [2.854, 2.854, 3.996703], [2.910882, -0.22836, 1.998352], [-0.067399, 2.728324, 1.998352], [2.797118, 0.22836, 5.995055], [0.067399, 2.979676, 5.995055]]}}, {"material": "KNb₀.₂₅Sb₀.₇₅O₃", "is_an_ordered_model_of_an_alloy": true, "strains_along_the_cell_vectors_in_the_plane_percent": [1.6, 1.6], "principal_strains_in_the_plane_percent": [1.6, 1.6], "strain_along_the_growth_percent": -0.66, "mean_bonds_A": {"Nb–O": 2.004, "Sb–O": 2.003}, "mean_B_O_B_angles_degrees": {"in the plane": 180.0, "across the plane": 180.0}, "electronic_permittivity_r2scan": 4.48, "share_of_exact_exchange": 0.223, "orbitals_of_the_edges_r2scan": {"valence": {"O 2p": 1.0}, "conduction": {"O 2s": 0.18, "O 2p": 0.283, "Nb 5s": 0.025, "Nb 4d": 0.008, "Sb 5s": 0.483, "K 4s": 0.013}}, "gap_eV": {"r²SCAN": 1.309, "HSE06": 2.27, "dielectric-dependent hybrid": 2.746, "that hybrid with spin–orbit coupling": 2.754}, "structure_before_relaxing_A": {"symbols": ["O", "O", "O", "O", "O", "O", "O", "O", "O", "O", "O", "O", "Nb", "Sb", "Sb", "Sb", "K", "K", "K", "K"], "cell": [[5.708, 0.0, 0.0], [0.0, 5.708, 0.0], [0.0, 0.0, 7.869598]], "positions": [[1.2843, 1.5697, -0.196741], [4.1383, 1.2843, 0.196741], [1.5697, 4.4237, -0.196741], [4.4237, 4.1383, 0.196741], [0.285398, 0.0, 1.9674], [2.568602, 2.854, 1.9674], [1.2843, 1.5697, 4.13154], [4.1383, 1.2843, 3.738058], [1.5697, 4.4237, 4.13154], [4.4237, 4.1383, 3.738058], [-0.285398, 0.0, 5.902199], [3.139398, 2.854, 5.902199], [0.0, 0.0, 0.0], [2.854, 2.854, 0.0], [0.0, 0.0, 3.934799], [2.854, 2.854, 3.934799], [2.854, 0.0, 1.9674], [0.0, 2.854, 1.9674], [2.854, 0.0, 5.902199], [0.0, 2.854, 5.902199]]}, "structure_after_relaxing_A": {"symbols": ["O", "O", "O", "O", "O", "O", "O", "O", "O", "O", "O", "O", "Nb", "Sb", "Sb", "Sb", "K", "K", "K", "K"], "cell": [[5.708, 0.0, 0.0], [0.0, 5.708, 0.0], [-1.2e-05, 2e-05, 7.892464]], "positions": [[1.426792, 1.42674, 7.892175], [4.281288, 1.426805, 0.000109], [1.4267, 4.281214, 7.892355], [4.281196, 4.281279, 0.000289], [0.000281, 0.000107, 1.977202], [2.853513, 2.853823, 1.977258], [1.427934, 1.427708, 3.946654], [4.280231, 1.427943, 3.946066], [1.427757, 4.280077, 3.946398], [4.280054, 4.280312, 3.94581], [5.707707, -8.8e-05, 5.915262], [2.854474, 2.854196, 5.915206], [0.0, 0.0, -0.0], [2.854, 2.854, -0.0], [-6e-06, 1e-05, 3.946232], [2.853994, 2.85401, 3.946232], [2.853952, 4.3e-05, 1.980912], [-4.3e-05, 2.854062, 1.980927], [2.854036, -2.4e-05, 5.911553], [3.1e-05, 2.853958, 5.911537]]}}], "superlattice": {"thicknesses_A": {"Ca₀.₅Pb₀.₅SnO₃": 22.0, "KNb₀.₂₅Sb₀.₇₅O₃": 25.7}, "atoms_held": [1, 3, 6, 8, 11, 14, 17, 20, 23, 26, 29, 31, 34, 36, 39, 42, 45, 48, 51, 53, 56, 59, 63, 66, 70, 73, 76, 79, 82, 85, 89, 92, 95, 98, 102, 105, 108, 111, 115, 118], "structure_before_relaxing_A": {"symbols": ["O", "O", "O", "O", "O", "O", "O", "O", "O", "O", "O", "O", "O", "O", "O", "O", "O", "O", "O", "O", "O", "O", "O", "O", "O", "O", "O", "O", "O", "O", "O", "O", "O", "Sn", "Sn", "Sn", "Sn", "Sn", "Sn", "Sn", "Sn", "Sn", "Sn", "Sn", "Ca", "Ca", "Ca", "Pb", "Pb", "Pb", "Ca", "Ca", "Pb", "Pb", "Pb", "O", "O", "O", "O", "O", "O", "O", "O", "O", "O", "O", "O", "O", "O", "O", "O", "O", "O", "O", "O", "O", "O", "O", "O", "O", "O", "O", "O", "O", "O", "O", "O", "O", "O", "O", "O", "O", "O", "O", "Nb", "Nb", "Nb", "Sb", "Sb", "Sb", "Sb", "Sb", "Sb", "Sb", "Sb", "Sb", "Sb", "K", "K", "K", "K", "K", "K", "K", "K", "K", "K", "K", "K", "K"], "cell": [[5.708, 0.0, 0.0], [0.0, 5.708, 0.0], [-3.9e-05, 6.5e-05, 47.632377]], "positions": [[1.254369, 1.592668, 47.275657], [1.254408, 1.592603, 7.636687], [1.254408, 1.592603, 15.630094], [4.028933, 1.185288, 8.38202], [4.028933, 1.185288, 16.375427], [1.679028, 4.522777, 47.243763], [1.679067, 4.522712, 7.604793], [1.679067, 4.522712, 15.5982], [4.453592, 4.115397, 8.350127], [4.453592, 4.115397, 16.343534], [0.547818, 0.015286, 1.998352], [0.547818, 0.015286, 9.991759], [0.547818, 0.015286, 17.985166], [2.429658, 3.076027, 1.998352], [2.429658, 3.076027, 9.991759], [2.429658, 3.076027, 17.985166], [1.254408, 1.592603, 4.353423], [1.254408, 1.592603, 12.34683], [1.254408, 1.592603, 20.340237], [4.028933, 1.185288, 3.60809], [4.028933, 1.185288, 11.601497], [4.028933, 1.185288, 19.594904], [1.679067, 4.522712, 4.385317], [1.679067, 4.522712, 12.378724], [1.679067, 4.522712, 20.372131], [4.453592, 4.115397, 3.639984], [4.453592, 4.115397, 11.633391], [4.453592, 4.115397, 19.626798], [5.160182, 5.692714, 5.995055], [5.160182, 5.692714, 13.988462], [3.278342, 2.631973, 5.995055], [3.278342, 2.631973, 13.988462], [3.278342, 2.631973, 21.981869], [0.0, 0.0, 0.0], [0.0, 5.708, 7.993407], [0.0, 5.708, 15.986814], [2.854, 2.854, 7.993407], [2.854, 2.854, 15.986814], [0.0, 5.708, 3.996703], [0.0, 5.708, 11.99011], [0.0, 5.708, 19.983517], [2.854, 2.854, 3.996703], [2.854, 2.854, 11.99011], [2.854, 2.854, 19.983517], [2.910882, 5.47964, 1.998352], [2.910882, 5.47964, 9.991759], [2.910882, 5.47964, 17.985166], [5.640601, 2.728324, 1.998352], [5.640601, 2.728324, 9.991759], [5.640601, 2.728324, 17.985166], [2.797118, 0.22836, 5.995055], [2.797118, 0.22836, 13.988462], [0.067399, 2.979676, 5.995055], [0.067399, 2.979676, 13.988462], [0.067399, 2.979676, 21.981869], [1.426801, 1.426725, 23.954696], [1.426789, 1.426745, 31.84716], [1.426777, 1.426765, 39.739624], [4.281285, 1.42681, 23.955094], [4.281273, 1.42683, 31.847558], [4.281261, 1.42685, 39.740022], [4.281288, 1.426805, 0.000109], [1.426709, 4.281199, 23.954876], [1.426697, 4.281219, 31.84734], [1.426685, 4.281239, 39.739804], [4.281193, 4.281284, 23.955274], [4.281181, 4.281304, 31.847738], [4.281169, 4.281324, 39.740202], [4.281196, 4.281279, 0.000289], [0.000278, 0.000112, 25.932187], [0.000266, 0.000132, 33.824651], [0.000254, 0.000152, 41.717115], [2.85351, 2.853828, 25.932243], [2.853498, 2.853848, 33.824707], [2.853486, 2.853868, 41.717171], [1.427931, 1.427713, 27.901639], [1.427919, 1.427733, 35.794103], [1.427907, 1.427753, 43.686567], [4.280228, 1.427948, 27.901051], [4.280216, 1.427968, 35.793515], [4.280204, 1.427988, 43.685979], [1.427754, 4.280082, 27.901383], [1.427742, 4.280102, 35.793847], [1.42773, 4.280122, 43.686311], [4.280051, 4.280317, 27.900795], [4.280039, 4.280337, 35.793259], [4.280027, 4.280357, 43.685723], [5.707716, 5.707897, 21.977783], [5.707704, 5.707917, 29.870247], [5.707692, 5.707937, 37.762711], [5.70768, 5.707957, 45.655175], [2.854471, 2.854201, 29.870191], [2.854459, 2.854221, 37.762655], [2.854447, 2.854241, 45.655119], [-3e-06, 5.708005, 23.954985], [-1.5e-05, 5.708025, 31.847449], [-2.7e-05, 5.708045, 39.739913], [2.853997, 2.854005, 23.954985], [2.853985, 2.854025, 31.847449], [2.853973, 2.854045, 39.739913], [2.854, 2.854, -0.0], [-9e-06, 5.708015, 27.901217], [-2.1e-05, 5.708035, 35.793681], [-3.3e-05, 5.708055, 43.686145], [2.853991, 2.854015, 27.901217], [2.853979, 2.854035, 35.793681], [2.853967, 2.854055, 43.686145], [2.853949, 4.8e-05, 25.935897], [2.853937, 6.8e-05, 33.828361], [2.853925, 8.8e-05, 41.720825], [5.707954, 2.854067, 25.935912], [5.707942, 2.854087, 33.828376], [5.70793, 2.854107, 41.72084], [2.854045, 5.707961, 21.974074], [2.854033, 5.707981, 29.866538], [2.854021, 5.708001, 37.759002], [2.854009, 5.708021, 45.651466], [2.8e-05, 2.853963, 29.866522], [1.6e-05, 2.853983, 37.758986], [4e-06, 2.854003, 45.65145]]}, "structure_after_relaxing_A": {"symbols": ["O", "O", "O", "O", "O", "O", "O", "O", "O", "O", "O", "O", "O", "O", "O", "O", "O", "O", "O", "O", "O", "O", "O", "O", "O", "O", "O", "O", "O", "O", "O", "O", "O", "Sn", "Sn", "Sn", "Sn", "Sn", "Sn", "Sn", "Sn", "Sn", "Sn", "Sn", "Ca", "Ca", "Ca", "Pb", "Pb", "Pb", "Ca", "Ca", "Pb", "Pb", "Pb", "O", "O", "O", "O", "O", "O", "O", "O", "O", "O", "O", "O", "O", "O", "O", "O", "O", "O", "O", "O", "O", "O", "O", "O", "O", "O", "O", "O", "O", "O", "O", "O", "O", "O", "O", "O", "O", "O", "O", "Nb", "Nb", "Nb", "Sb", "Sb", "Sb", "Sb", "Sb", "Sb", "Sb", "Sb", "Sb", "Sb", "K", "K", "K", "K", "K", "K", "K", "K", "K", "K", "K", "K", "K"], "cell": [[5.708, 0.0, 0.0], [0.0, 5.708, 0.0], [-3.9e-05, 6.5e-05, 47.632377]], "positions": [[1.318747, 1.601184, 47.564786], [1.254408, 1.592603, 7.636687], [1.238935, 1.606328, 15.637777], [4.028933, 1.185288, 8.38202], [4.009294, 1.16981, 16.356211], [1.624436, 4.411234, 47.549898], [1.679067, 4.522712, 7.604793], [1.681644, 4.531847, 15.602693], [4.453592, 4.115397, 8.350127], [4.447897, 4.119068, 16.329649], [0.432908, 0.019831, 2.00689], [0.547818, 0.015286, 9.991759], [0.516903, 0.002019, 17.960215], [2.528182, 3.02333, 1.976752], [2.429658, 3.076027, 9.991759], [2.450864, 3.062948, 17.963492], [1.223131, 1.609528, 4.310936], [1.254408, 1.592603, 12.34683], [1.195358, 1.598427, 20.199467], [3.983719, 1.154115, 3.624875], [4.028933, 1.185288, 11.601497], [4.049099, 1.202512, 19.608574], [1.677086, 4.530062, 4.329004], [1.679067, 4.522712, 12.378724], [1.459695, 4.321194, 20.25233], [4.456394, 4.088368, 3.690982], [4.453592, 4.115397, 11.633391], [4.372526, 4.13327, 19.740921], [5.161023, 5.703617, 6.001446], [5.160182, 5.692714, 13.988462], [3.266547, 2.622784, 5.998106], [3.278342, 2.631973, 13.988462], [3.044678, 2.802231, 22.03455], [0.028788, -0.008868, -0.004565], [-0.0, 5.708, 7.993407], [-0.011404, 5.711814, 15.973766], [2.854, 2.854, 7.993407], [2.860487, 2.852577, 15.977379], [-0.037318, 5.705522, 4.005278], [0.0, 5.708, 11.99011], [-0.012399, 5.698116, 19.949595], [2.860678, 2.847988, 4.003487], [2.854, 2.854, 11.99011], [2.821681, 2.808536, 19.969126], [2.838387, 5.507122, 1.959501], [2.910882, 5.47964, 9.991759], [2.892769, 5.473864, 17.94597], [5.675367, 2.742614, 1.958253], [5.640601, 2.728324, 9.991759], [5.675599, 2.755559, 18.017839], [2.790974, 0.220923, 5.979923], [2.797118, 0.22836, 13.988462], [0.058782, 2.973433, 5.988051], [0.067399, 2.979676, 13.988462], [0.106811, 2.971244, 21.914455], [1.41875, 1.437051, 23.908436], [1.426789, 1.426745, 31.84716], [1.428081, 1.429055, 39.725929], [4.286731, 1.429638, 24.073216], [4.281273, 1.42683, 31.847558], [4.28352, 1.429753, 39.749931], [4.095067, 1.32063, 0.336172], [1.416757, 4.250337, 23.872367], [1.426697, 4.281219, 31.84734], [1.42803, 4.285223, 39.724007], [4.282218, 4.282612, 24.04939], [4.281181, 4.281304, 31.847738], [4.283538, 4.284626, 39.748213], [4.337673, 4.166935, 0.288133], [0.055643, -0.007295, 25.95896], [0.000266, 0.000132, 33.824651], [0.044354, 0.001859, 41.718597], [2.786716, 2.859263, 25.947526], [2.853498, 2.853848, 33.824707], [2.802962, 2.864151, 41.709506], [1.428776, 1.430061, 27.936906], [1.427919, 1.427733, 35.794103], [1.438717, 1.441992, 43.732929], [4.277363, 1.429253, 27.886746], [4.280216, 1.427968, 35.793515], [4.287851, 1.442151, 43.599859], [1.429435, 4.278879, 27.942367], [1.427742, 4.280102, 35.793847], [1.442954, 4.286752, 43.743304], [4.276635, 4.279675, 27.893336], [4.280039, 4.280337, 35.793259], [4.284357, 4.285489, 43.613572], [5.536893, 5.701838, 22.046008], [5.695722, 5.709493, 29.874595], [5.707692, 5.707937, 37.762711], [5.563147, 5.723046, 45.625528], [2.871785, 2.851686, 29.878442], [2.854459, 2.854221, 37.762655], [3.035192, 2.835788, 45.663707], [-0.048122, 5.743268, 23.970378], [-1.5e-05, 5.708025, 31.847449], [0.009564, 5.710564, 39.740179], [2.863765, 2.863051, 23.981453], [2.853985, 2.854025, 31.847449], [2.857069, 2.857217, 39.738352], [2.82476, 2.850792, -0.003715], [0.002156, 5.708358, 27.913812], [-2.1e-05, 5.708035, 35.793681], [-0.000593, 5.71884, 43.6885], [2.850221, 2.854233, 27.917064], [2.853979, 2.854035, 35.793681], [2.872527, 2.862478, 43.677248], [2.833531, -0.001748, 25.966839], [2.853937, 6.8e-05, 33.828361], [2.854476, 0.006014, 41.712676], [5.714199, 2.866353, 25.971149], [5.707942, 2.854087, 33.828376], [5.717528, 2.861183, 41.711467], [2.838215, 5.724066, 21.978921], [2.856355, 5.708125, 29.87586], [2.854021, 5.708001, 37.759002], [2.862573, 5.735116, 45.615409], [-0.001764, 2.854007, 29.875903], [1.6e-05, 2.853983, 37.758986], [0.01618, 2.884378, 45.610753]]}}, "run_times": ["r²SCAN relaxation of a strained layer in the DFT code, 4 runs (20 atoms): 52 to 75 s each on 16 vCPUs (AMD EPYC).", "r²SCAN bands and permittivity of a strained layer in the DFT code, 2 runs (20 atoms): 105 to 163 s each on 16 vCPUs (AMD EPYC, Intel Xeon).", "r²SCAN, HSE06, dielectric-dependent hybrid and spin–orbit levels of a strained layer in the DFT code, 2 runs (20 atoms): 179 to 246 s each on 16 vCPUs (AMD EPYC).", "r²SCAN relaxation of the superlattice (120 atoms): 261 s on 16 vCPUs (AMD EPYC)."]}